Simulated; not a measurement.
{"step": "W(C6H6)* → W(cyclo[CCHCHCHCHCH])* + H*", "abbreviations": {"C6H6": "benzene, C6H6"}, "face": "tetragonal WSi₂(112)", "about": "Part of a network of reactions for the thermal atomic layer deposition of WSi2 on itself. The slab was cut from the crystal at rev-vdW-DF2's lattice (a = 3.226, c = 7.858 Å), and is 8.4 Å thick, with its lowest 57% of atoms held and Si outermost. In rev-vdW-DF2 it had the lowest surface energy of 19 endings of 9 low-index faces that aren't polar, each in its smallest cell, at chemical potentials midway between those of the film's equilibria with its two neighbouring solids. In rev-vdW-DF2's tests of this slab with Cl, CO and an adatom, a finer k-mesh than the energies' moved an energy of adsorption by up to 0.005 eV (0.3%), a wider cell (where the site was the same) by 0.04 eV (2.4%), and more held layers by 0.09 eV (5.5%), where the percentages are of those energies' mean size. Its outer atoms shift off their symmetric places, in patterns that lie within 0.02 eV a cell of one another. The film is taken to be this form of the crystal, though it may grow in another, or be amorphous.", "method": "Plane-wave PAW DFT in our DFT code. rev-vdW-DF2 made the structures and vibrations, from starts that learned potentials proposed, and r²SCAN+rVV10, optB88-vdW and RPBE are single points on those structures. optB88-vdW is close kin to rev-vdW-DF2, so their agreement shows little, and RPBE has no dispersion, so it binds large fragments too weakly. A star marks what is adsorbed. Each fragment is alone in its cell on a clean face, where a film that grows is crowded and rough. Energies are electronic, with no zero-point energy unless they say so. The slab is W24Si60, with its lowest 48 atoms held, in a cell of 1.24 nm² by 25 Å, with a dipole correction. Its k-mesh is 2×2 shifted for structures and 3×3 for energies, which are extrapolated from a Gaussian smearing of 0.2 eV. Each energy had a search for lower electronic states. rev-vdW-DF2's also tested for a magnet, and the other methods have spin only where it found one. Wavenumbers are with the slab held still, so by the reduced mass the stretch of a bond to one of its atoms is too low, by up to about half where that atom is much the lighter. Reactants and products are each at their lowest found, and apart, from runs that aren't among those timed here. Atoms count as bonded within 1.22 times the sum of their covalent radii plus 0.1 Å, and hollows of different stacking aren't told apart.", "search": "The learned potential PET-MAD began 18 scans and 40 guesses with the bonds half made, and refined the lowest, which it also tried at 24 other places. Another learned potential climbed from 32 copies of the lowest tops. DFT tried 3 of the lowest paths, and a lower one may exist. Moves between sites and conformers are taken to be faster than the step. One calculator jumped between all these structures, which is the likely cause of any warning on its trajectory's energy.", "known_errors": ["Against 15 barriers of small molecules on Ru, Rh, Ir and NiAl, derived from measurements (three are those of functionals that match molecular beams, one of them RPBE), the mean absolute error was 0.41 eV (46% of the mean size) in rev-vdW-DF2, 0.50 (55%) in r²SCAN+rVV10, 0.35 (39%) in optB88-vdW and 0.16 (18%) in RPBE. On average rev-vdW-DF2 put the 7 from the gas 0.56 eV (77%) too low, the 5 splittings on the surface 0.29 eV (31%) too low and the 3 recombinations 0.28 eV (22%) too high. In rev-vdW-DF2, 29 differences between them of over 0.2 eV (0.87 on average) were 58% off, and 86% had the right sign. So rev-vdW-DF2 missed our pass mark (0.2 eV and 25%, with differences under 50% off and 85% right in sign). RPBE met it. Trends between faces are barely tested. No measured case had a halogen, a precursor or a large ligand, or was on Mo or a silicide.", "In all 26 whole reactions that were checked against tabulated enthalpies (of metal halides, carbonyls and RuO₄), all four methods put the way from the gaseous precursor to the film too far uphill, by a mean 1.6 to 1.9 eV a molecule (47% to 57% of the mean size). Their spread doesn't show this error, and how it's shared among the steps is unknown.", "A random 162 steps were searched again on PET-MAD alone, about three times as hard and from another seed. In rev-vdW-DF2 its top was over 0.1 eV lower (about 14% of a typical barrier) in 24, and that much higher in 11. Only 10 of the lower ones were converged saddles that lead to the products, and those were at most 0.5 eV lower.", "As a test of the program alone, VASP made r²SCAN+rVV10 single points on the same structures for 1099 steps of smaller fragments without spin. Its barriers differed from our DFT code's by a mean 0.004 eV (0.6% of their mean size), and by at most 0.03."], "outcome": "The top is a saddle that was converged on DFT's forces, with a negative curvature along its mode. DFT relaxations from its two sides gave the structures before and after it. Those could stop at 0.05 eV/Å, so either may be a shelf and no true minimum.", "top_above_the_reactants_eV": {"rev-vdW-DF2": 1.79, "r²SCAN+rVV10": 1.87, "optB88-vdW": 1.8, "RPBE": 1.81, "range": "0.08 eV, 4% of their mean size (0.08 eV without RPBE)"}, "reaction_energy_eV": {"rev-vdW-DF2": -0.28, "r²SCAN+rVV10": -0.38, "optB88-vdW": -0.28, "RPBE": -0.25, "range": "0.13 eV, 44% of their mean size (0.10 eV without RPBE)", "signs": "agree"}, "rates": {"about": "By transition-state theory, at kT/h over the highest in free energy of the top and the two sides, with no tunnelling, diffusion or count of equivalent paths. Where two fragments meet, a constant is per site, and is to be multiplied by both coverages. The adsorbate's atoms vibrate harmonically on a rigid slab, with imaginary modes and those under 50 cm⁻¹ raised to that, which understates the entropy of what is loosely bound.", "°C": [200, 300, 400], "forward": {"rev-vdW-DF2_zero_point_change_to_the_top_eV": -0.2, "rev-vdW-DF2_prefactor_over_the_top_at_300_°C_per_s": "6.3e+12", "log10_rate_constant_per_s": {"rev-vdW-DF2": [-4.2, -1.1, 1.0], "r²SCAN+rVV10": [-5.0, -1.8, 0.4], "optB88-vdW": [-4.3, -1.2, 0.9], "RPBE": [-4.4, -1.4, 0.8], "range": [0.8, 0.7, 0.6], "range_without_RPBE": [0.8, 0.7, 0.6]}}, "backward": {"rev-vdW-DF2_zero_point_change_to_the_top_eV": -0.1, "rev-vdW-DF2_prefactor_over_the_top_at_300_°C_per_s": "2.3e+13", "log10_rate_constant_per_s": {"rev-vdW-DF2": [-7.7, -3.9, -1.3], "r²SCAN+rVV10": [-9.6, -5.5, -2.7], "optB88-vdW": [-7.8, -4.1, -1.4], "RPBE": [-7.6, -3.9, -1.3], "range": [2.0, 1.6, 1.4], "range_without_RPBE": [1.9, 1.6, 1.4]}}}, "in_rev-vdW-DF2": {"apart": {"W(C6H6)*": "W to 5 Si and 2 W", "W(cyclo[CCHCHCHCHCH])*": "W to 5 Si and 2 W; C to 1 Si", "H*": "H to 1 Si"}, "along_the_path": {"before": {"eV_against_the_top_on_the_structures_mesh": -1.81, "parting_C4–H5_Å": 1.09, "bonded": "W to 5 Si and 2 W"}, "top": {"eV_against_the_top_on_the_structures_mesh": 0.0, "parting_C4–H5_Å": 1.82, "bonded": "W to 5 Si and 2 W; H to 1 Si"}, "after": {"eV_against_the_top_on_the_structures_mesh": -0.79, "parting_C4–H5_Å": 3.08, "bonded": "W to 5 Si and 2 W; C to 1 Si; H to 1 Si"}}, "at_the_top": {"bonds_to_the_slab_Å": {"W1–Si(s)": [2.55, 2.59, 2.6, 2.64, 2.67], "W1–W(s)": [3.21, 3.28], "H5–Si(s)": [1.64]}, "own_bonds_Å": {"W1–C2": 2.32, "W1–C4": 2.32, "C2–C4": 1.42, "W1–C6": 2.3, "C4–C6": 1.43, "W1–C8": 2.33, "C6–C8": 1.43, "W1–C10": 2.32, "C8–C10": 1.43, "W1–C12": 2.33, "C2–C12": 1.43, "C10–C12": 1.42}, "bader_charge_e": -0.27, "bader_charges_e": {"W1": 0.66, "C2": -0.13, "C4": -0.22, "C6": -0.12, "C8": -0.13, "C10": -0.13, "C12": -0.13}, "work_function_eV": {"clean": 4.63, "with_it": 4.05}, "d_band_centre_of_the_bonded_atoms_when_clean_eV": -0.31, "largest_move_of_a_slab_atom_Å": 0.39, "wavenumbers_cm-1": "771i 75 85 115 132 144 167 303 333 342 407 416 564 600 610 801 850 866 877 902 915 938 963 996 1007 1117 1124 1211 1274 1337 1357 1381 1429 1446 3023 3030 3061 3068 3104", "structure_Å": "W1 0.00 0.00 0.80; C2 -0.49 1.57 2.43; H3 -1.01 2.52 2.25; C4 0.92 1.53 2.29; H5 1.13 3.21 1.59; C6 1.55 0.26 2.49; H7 2.63 0.16 2.36; C8 0.79 -0.91 2.79; H9 1.30 -1.87 2.95; C10 -0.63 -0.84 2.88; H11 -1.22 -1.74 3.06; C12 -1.27 0.41 2.71; H13 -2.36 0.49 2.82; Si(s) 0.02 -0.07 -1.80; W(s) -0.74 2.37 -1.22; W(s) 2.47 -0.83 -1.19; Si(s) 1.60 1.57 -0.42; Si(s) -1.61 -1.71 -0.46; Si(s) -2.31 0.77 -0.08; Si(s) 0.86 -2.36 -0.02; Si(s) 0.95 4.00 0.16"}}, "run_times": ["a search for a fragment's poses with the learned potential PET-MAD (97 atoms): 604 s on 16 vCPUs (AMD EPYC).", "a search for a step's saddles with the learned potential PET-MAD (97 atoms): 1,707 s on 16 vCPUs (Intel Xeon).", "rev-vdW-DF2 search for a saddle and its ends in our DFT code, with the learned potential PET-MAD choosing the steps (97 atoms): 928 s on 16 vCPUs (AMD EPYC).", "rev-vdW-DF2 relaxation of a slab in our DFT code (84 atoms): 26 s on 16 vCPUs (AMD EPYC).", "rev-vdW-DF2 single point on a slab in our DFT code, with a search for lower electronic states, 3 runs (84 to 97 atoms): 16 to 308 s each on 16 vCPUs (AMD EPYC).", "r²SCAN+rVV10 single point on a slab in our DFT code, with a search for lower electronic states, 2 runs (84 to 97 atoms): 82 to 111 s each on 16 vCPUs (AMD EPYC).", "optB88-vdW single point on a slab in our DFT code, with a search for lower electronic states, 2 runs (84 to 97 atoms): 29 to 67 s each on 16 vCPUs (AMD EPYC, Intel Xeon).", "RPBE single point on a slab in our DFT code, with a search for lower electronic states, 2 runs (84 to 97 atoms): 19 to 54 s each on 16 vCPUs (AMD EPYC).", "searches for saddles and their ends with a learned potential, and not DFT (97 atoms): 16 s on one shared H100.", "rev-vdW-DF2 force constants of an adsorbate by finite differences in our DFT code, 3 runs (97 atoms): 447 to 626 s each on 16 vCPUs (AMD EPYC, Intel Xeon)."]}